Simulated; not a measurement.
{"formula": "C13H14BrNO3", "space_group": "C2", "property": "effective masses", "method": {"name": "r²SCAN+rVV10 without spin–orbit coupling or phonons, as the bare bands' conductivity masses, averaged over each edge's carriers at 300 K", "program": "The DFT code and BoltzTraP2 26.3.1"}, "notes": ["A carrier's mass is the harmonic mean over directions.", "The distance to the next band is the least at one k-point, among the states within 0.1 eV of the edge.", "A density-of-states mass gives the effective density of states at 300 K, and can lie under the conductivity mass where a band isn't parabolic.", "Coordinates of k are in the reciprocal axes of the conventional cell.", "The remaining notes are on the crystal's structure and ground state.", "In a crystal of molecules, the gap in r²SCAN+rVV10 was typically 35 to 45% narrower than by G₀W₀ in our tests."], "caution": "Some of these results are doubtful; see the notes after them.", "structure": {"cell": {"a": 20.498, "b": 5.743, "c": 11.565, "beta": 115.88}, "sites": [["C", "4c", 0.0344, 0, 0.3093], ["C", "4c", 0.0374, 0.1687, 0.2254], ["C", "4c", 0.0705, 0.7897, 0.322], ["C", "4c", 0.0777, 0.1281, 0.1568], ["C", "4c", 0.1103, 0.7485, 0.2527], ["C", "4c", 0.1095, 0.7742, 0.9579], ["C", "4c", 0.1149, 0.9185, 0.1706], ["C", "4c", 0.1566, 0.881, 0.092], ["C", "4c", 0.1855, 0.4782, 0.7247], ["C", "4c", 0.205, 0.5294, 0.062], ["C", "4c", 0.2137, 0.5952, 0.6384], ["C", "4c", 0.2158, 0.3953, 0.5535], ["C", "4c", 0.2168, 0.2328, 0.7416], ["H", "4c", 0.0036, 0.0317, 0.3637], ["H", "4c", 0.0085, 0.3316, 0.2138], ["H", "4c", 0.0531, 0.7518, 0.9395], ["H", "4c", 0.0677, 0.6575, 0.3866], ["H", "4c", 0.0806, 0.2603, 0.0919], ["H", "4c", 0.1127, 0.8756, 0.8809], ["H", "4c", 0.1397, 0.5864, 0.265], ["H", "4c", 0.1652, 0.3801, 0.4655], ["H", "4c", 0.1785, 0.0474, 0.079], ["H", "4c", 0.1809, 0.7426, 0.5853], ["H", "4c", 0.1816, 0.1009, 0.7524], ["H", "4c", 0.1963, 0.5674, 0.8136], ["H", "4c", 0.2316, 0.1604, 0.3022], ["H", "4c", 0.239, 0.9088, 0.4718], ["O", "4c", 0.14, 0.5477, 0.9588], ["O", "4c", 0.2245, 0.1861, 0.6279], ["O", "4c", 0.2456, 0.3672, 0.0744], ["N", "4c", 0.2149, 0.7093, 0.1442], ["Br", "4c", 0.0786, 0.4578, 0.6339]], "relaxed_in": "r²SCAN+rVV10", "starting_structure": "a measured one from the Crystallography Open Database"}, "values": {"electron_mass_mₑ": 3.4, "electron_masses_by_direction_mₑ": {"along b": 2.1, "at 3° from c": 2.8, "at 3° from the normal to the bc plane": 32}, "electron_density_of_states_mass_mₑ": 3.7, "effective_density_of_conduction_states_at_300_K_per_cm3": 1.8e+20, "conduction_bottom_at": "zone-boundary point k = (1, 0, 0)", "distance_to_the_next_conduction_band_eV": 0.13, "hole_mass_mₑ": 9.1, "hole_masses_by_direction_mₑ": {"along b": 5.7, "at 13° from c": 8.3, "at 13° from the normal to the bc plane": 28}, "hole_density_of_states_mass_mₑ": 7.1, "effective_density_of_valence_states_at_300_K_per_cm3": 4.8e+20, "valence_top_at": "zone-boundary point k = (0, 0, 0.5)", "distance_to_the_next_valence_band_eV": 0.0}, "ground_state": {"method": "r²SCAN+rVV10", "program": "dft", "energy_above_hull_meV_per_atom": 235, "magnetic_order": "none"}, "notes_on_the_results": {"notes": ["HSE06 puts the valence top at zone-boundary point k = (1, 0, 0), so the holes' masses may differ from these.", "The remaining notes are on the crystal's structure and ground state.", "Its volume ends 5% smaller than in the measured structure from which it began. The calculation leaves out thermal and zero-point expansion."], "on_the_method": {"known_error": "We have no test on crystals of molecules or on bands as narrow as its electrons' and holes', whose masses depend strongly on the functional, and whose real carriers often hop as small polarons."}}, "run_times": {"this_property": ["r²SCAN+rVV10 single point with band energies, 5 runs (64 atoms, 20 k-points): from 18 s (bands at 1 k-point) to 2.4 min (bands at 320 k-points) on 16 vCPUs, summing to 7.0 min.", "BoltzTraP2, band interpolation and Boltzmann transport (64 atoms, 9 bands, 187 irreducible k-points): 3 s on 4 vCPUs (AMD EPYC).", "Together these used 1.9 vCPU-hours."]}}